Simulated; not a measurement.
{"formula": "Ag4ZnIn", "space_group": "C2/m", "property": "Bader charges", "method": {"name": "r²SCAN, with Bader's analysis of the density", "program": "our DFT code", "known_error": "In our tests on over 100 crystals, our DFT code's and VASP's mean charges of an element differed by 0.01 e in the median, and by about 0.3 e at most, in perchlorates, where our DFT code's match a calculation with all the electrons."}, "notes": ["A Bader charge is not an oxidation state: in a salt it's usually smaller, and in an alloy it also counts how the atoms share the space.", "Our own script averages the atoms' charges, and gives any maximum of the density on a bond between two like atoms of a non-metal or metalloid to those atoms.", "Electrons between the atoms, as in an electride, count as an atom's unless the density has a maximum there."], "structure": {"cell": {"a": 9.753, "b": 4.549, "c": 5.762, "beta": 124.52}, "sites": [["Ag", "4i", 0.3184, 0, 0.1775], ["Ag", "4i", 0.3475, 0, 0.703], ["Zn", "2a", 0, 0, 0], ["In", "2c", 0, 0, 0.5]], "relaxed_in": "r²SCAN", "starting_structure": "a calculated one from the Alexandria database"}, "values": {"mean_charges_e": {"Ag": -0.14, "Zn": 0.2, "In": 0.37}, "mean_basin_volumes_Å3": {"Ag": 18.1, "Zn": 14.3, "In": 18.7}}, "ground_state": {"method": "r²SCAN", "program": "our DFT code", "energy_above_hull_meV_per_atom": 30, "magnetic_order": "none"}, "notes_on_the_results": {"notes": ["The remaining notes are on the crystal's structure and ground state.", "The crystal's relaxation began in space group P-1 with 6 atoms in the primitive cell, and ended within 0.03 Å of the higher symmetry of space group C2/m."]}, "run_times": {"this_property": ["Our DFT code, r²SCAN single point with Bader charges (6 atoms, 891 k-points): 20 s on 16 vCPUs (AMD EPYC)."]}}